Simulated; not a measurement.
{"formula": "CaMo2O4", "space_group": "Pmmn", "property": "relaxed structure and formation energy", "method": {"name": "r²SCAN+U (U = 2.7 eV on Mo)", "program": "our DFT code", "known_error": "On oxides and halides with a U in our tests, it missed measured formation enthalpies by 0.03 eV per atom and volumes by 1% on average. Its competing phases and elements may have used any of our builds. Put on one zero, their energies agreed within 0.13 meV per atom in nine of ten, but about one magnetic run in fifty ended in another state."}, "notes": ["A learned potential took the relaxation's first steps, and DFT finished it. No distortion of lower symmetry was looked for, except any that an order of spins or orbitals brings, so the crystal may be unstable against one.", "The hull is built from a list of measured and predicted phases of these elements, in the same method. Most of those were relaxed by a learned potential and then loosely by DFT, which in a few left the potential's cell as it was.", "The energies of the metals with a U, and of O₂, F₂ and Cl₂, each have a shift that is fitted to measured formation enthalpies.", "A label such as Ca1 counts that element's sites, in the structure's order.", "The formation energy is relative to fcc Ca, Mo's fitted energy and O₂'s fitted energy.", "In r²SCAN+U, our DFT code puts Mo₂O₃, of which our lists have no measured sample, 0.2 eV per Mo below a mixture of Mo and MoO₂, with the metal at its fitted energy. VASP, whose U acts on other orbitals, puts it 0.1 eV above. So the energy of a reaction in which trivalent Mo changes its valence is unsure by a few tenths of an eV per Mo, which can bear on the energy above the hull.", "The gap in r²SCAN+U may be too narrow, but a U on Mo or W can also open a gap in a crystal that is really a metal.", "r²SCAN+U can choose the wrong magnetic order, or give one to a crystal that really has none."], "caution": "Some of these results are doubtful; see the notes after them.", "values": {"formation_energy_eV_per_atom": -2.327, "energy_above_hull_meV_per_atom": 60, "band_gap_eV": 3.17, "gap_is_direct": false, "least_direct_gap_eV": 3.33, "density_g_per_cm3": 5.23, "volume_Å3_per_atom": 13.43, "magnetic_order": "antiferromagnetic", "kind_of_order_is_decided_in_this_method": true, "net_moment_μB_per_formula_unit": 0.0, "dimensions_of_bonding": 3, "is_polar": false, "nearest_neighbours_Å": {"Mo–O": 2.11, "Ca–O": 2.29}, "neighbours": {"Ca1 and Ca2": "6 O at 2.29 to 2.46 Å [CaO₆ trigonal prism]", "Mo1 and Mo2": "6 O at 2.11 to 2.19 Å [MoO₆ octahedron, angles 83 to 98°]", "O1 and O2": "3 Mo at 2.11 to 2.14 Å and 1 Ca at 2.29 to 2.32 Å", "O3": "3 Mo (1 at 2.14, 1 at 2.17 and 1 at 2.19 Å) and 2 Ca at 2.44 and 2.46 Å"}, "shortest_distances_of_other_pairs_Å": {"Ca–Mo": 2.98, "Mo–Mo": 3.04, "Ca–Ca": 3.69}, "lowest_mixture_of_other_formulas": [{"formula": "CaMoO3", "space_group": "P2_1/c", "share_of_atoms": 0.714, "formation_energy_eV_per_atom": -2.637, "structure_is_from": "the Materials Project"}, {"formula": "Mo2O3", "space_group": "R-3c", "share_of_atoms": 0.238, "formation_energy_eV_per_atom": -1.926, "structure_is_by_analogy": true}, {"formula": "Mo", "share_of_atoms": 0.048}], "energy_above_that_mixture_meV_per_atom": 15}, "structure": {"origin_choice": 2, "cell": {"a": 6.117, "b": 11.341, "c": 5.422}, "sites": [["Ca", "2a", 0.25, 0.25, 0.1504], ["Ca", "2b", 0.25, 0.75, 0.4701], ["Mo", "4c", 0, 0, 0], ["Mo", "4e", 0.25, 0.0117, 0.5161], ["O", "4e", 0.25, 0.1083, 0.8502], ["O", "4e", 0.25, 0.593, 0.1949], ["O", "8g", 0.0035, 0.6078, 0.6686]], "relaxed_in": "r²SCAN+U (U = 2.7 eV on Mo)", "before_relaxation": {"source": "a calculated one from the Materials Project", "space_group": "Pmmn", "origin_choice": 2, "cell": {"a": 6.466, "b": 11.236, "c": 5.605}, "sites": [["Ca", "2a", 0.25, 0.25, 0.1489], ["Ca", "2b", 0.25, 0.75, 0.4675], ["Mo", "4c", 0, 0, 0], ["Mo", "4e", 0.25, 0.0148, 0.5113], ["O", "4e", 0.25, 0.104, 0.855], ["O", "4e", 0.25, 0.5904, 0.1913], ["O", "8g", 0.0065, 0.6056, 0.6638]]}}, "notes_on_the_results": {"notes": ["Through its 6 O, Ca1 shares edges with 2 Ca and 6 Mo, and corners with 6 Mo. Through its 6 O, Ca2 shares faces with 2 Mo, edges with 2 Ca, and corners with 12 Mo. Through its 6 O, Mo1 shares edges with 2 Ca and 6 Mo, and corners with 4 Ca. Through its 6 O, Mo2 shares a face with 1 Ca, edges with 1 Ca and 6 Mo, and corners with 5 Ca.", "Without a learned potential's first steps, DFT ends in a similar structure, which isn't clearly lower.", "The crystal lies 60 meV per atom above another structure of this formula, one from the Materials Project in space group Pnma. That structure has a formation energy of −2.387 eV per atom and 11.9 Å³ per atom, and is listed with 28 atoms in its primitive cell. On its own mesh of k-points, that structure's gap is 3.4 eV in r²SCAN+U (a full calculation may find another magnetic order, and a gap that differs by about 1 eV).", "The lowest calculated mixture of competing phases rests on the fitted energy of Mo, with which that metal's compounds are usually off by 0.1 eV for each of its atoms, and seldom by over 0.3. Alloys and other metal-rich compounds of Mo are left out in r²SCAN+U, and one of them might lower the mixture.", "In its magnetic order, a distortion shifts atoms by up to 0.09 Å, which is averaged out in the structure that is given.", "Occupations of the d shells' natural orbitals, out of 1 for each spin, with U = 2.7 eV on Mo: Mo1, majority 0.98, 0.96 × 2, 0.32, 0.29 and minority 0.27, 0.25, 0.15, 0.13, 0.11; Mo2, majority 0.98, 0.96 × 2, 0.31, 0.30 and minority 0.27, 0.25, 0.16, 0.13, 0.12.", "The band gap is indirect, from a point near k = (0.5, 0.47, 0.2) to Γ. The least direct gap lies at a point near k = (0.5, 0.46, 0.27). Here k is in the reciprocal axes of the conventional cell.", "A U works against bonds between atoms of Mo or W, and favours moments in their place. In our tests the U stretched the Mo–Mo pairs of four halides 0.6 to 0.7 Å beyond their measured lengths, which r²SCAN alone missed by 0.2 to 0.3. It stretched two other crystals' by 0.2, and left several as they were. In this crystal, atoms of Mo or W have moments, and their polyhedra share edges or faces. Not all such neighbours really bond. But if these do, their moments, their couplings and the gap may be false, and a form with shorter bonds may be more stable. An oxide may also seem much more stable than it is: of 36 with such moments, the U lowered the energy above the hull in 28, and by over 100 meV per atom in 11."]}, "run_times": {"relaxation_and_ground_state": ["The learned potential PET-MAD, first guess at the structure, which DFT may not use (28 atoms): 13 s on 4 vCPUs (AMD EPYC).", "Our DFT code, r²SCAN+U single point (28 atoms, 36 k-points, spin-polarised): 9.6 min on 4 vCPUs (AMD EPYC).", "Our DFT code, r²SCAN+U search for the lowest filling of the orbitals (28 atoms, 8 k-points, spin-polarised, light settings): 6.4 min on 4 vCPUs (AMD EPYC).", "Our DFT code, r²SCAN+U single point, 13 runs (28 atoms): from 14 s (24 k-points, spin-polarised, light settings) to 70 s (36 k-points, spin-polarised) on 4 vCPUs (AMD EPYC), summing to 7.4 min.", "Our DFT code, r²SCAN+U single point, 94 runs (spin-polarised): from 8 s (28 atoms, 24 k-points, light settings) to 59 s (28 atoms, 108 k-points) on 16 vCPUs (AMD EPYC), summing to 30 min.", "Our DFT code, r²SCAN+U relaxation, 16 runs (spin-polarised): from 19 s (28 atoms, 18 k-points, 5 steps) to 2.6 min (28 atoms, 24 k-points, 8 steps) on 16 vCPUs (AMD EPYC), summing to 15 min.", "Our DFT code, r²SCAN+U single point with band energies, 3 runs (28 atoms, 96 k-points, spin-polarised): from 63 s (bands at 30 k-points) to 84 s (bands at 69 k-points) on 16 vCPUs (AMD EPYC), summing to 3.5 min.", "Together these used 14 vCPU-hours."]}}